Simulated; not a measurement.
{"formula": "CsTaB2O6", "space_group": "Pmn2_1", "property": "band gap", "method": {"name": "HSE06, without phonons or spin–orbit coupling, but for the values that name the coupling", "program": "dft"}, "notes": ["The change that spin–orbit coupling makes to the gap is from HSE06 made self-consistent with it.", "Coordinates of k are in the reciprocal axes of the conventional cell."], "values": {"band_gap_eV": 4.97, "gap_type": "indirect", "valence_top_at": "zone-boundary point k = (0, 0.5, 0)", "conduction_bottom_at": "Γ", "least_direct_gap_eV": 5.27, "least_direct_gap_at": "Γ", "band_gap_with_spin_orbit_eV": 4.93, "least_direct_gap_with_spin_orbit_eV": 5.22}, "structure": {"cell": {"a": 7.606, "b": 3.91, "c": 9.834}, "sites": [["Cs", "2a", 0, -0.0164, 0], ["Ta", "2a", 0, 0.5592, 0.3852], ["B", "4b", 0.1626, 0.4938, 0.6741], ["O", "2a", 0, 0.0382, 0.3827], ["O", "2a", 0, 0.4806, 0.7402], ["O", "4b", 0.1756, 0.5334, 0.5378], ["O", "4b", 0.1914, 0.5368, 0.2517]], "relaxed_in": "r²SCAN", "starting_structure": "a measured one from the Crystallography Open Database"}, "ground_state": {"method": "r²SCAN", "program": "dft", "energy_above_hull_meV_per_atom": 0, "band_gap_eV": 3.96, "band_gap_with_spin_orbit_eV": 3.91, "magnetic_order": "none"}, "notes_on_the_results": {"on_the_method": {"known_error": "In our tests on 35 oxides of early transition metals to which it gave over 4 eV, HSE06's gap was always wider than the measured one, mostly an edge of absorption, by 1.0 eV on average."}}, "run_times": {"this_property": ["HSE06 single point with band energies, 2 runs (20 atoms, 20 k-points): 13 s (bands at 1 k-point) and 14 s (bands at 6 k-points) on 16 vCPUs (AMD EPYC).", "HSE06+SOC single point with band energies (20 atoms, 20 k-points, bands at 1 k-point): 2.2 min on 16 vCPUs (AMD EPYC).", "Together these used 42 vCPU-minutes."]}}